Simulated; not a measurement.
{"subject": "a clean grain boundary", "material": "Ir (fcc)", "boundary": "Σ35 (513)[11-2] symmetric tilt boundary", "method": "Plane-wave PAW DFT in our DFT code, at 0 K, without vibrations or spin–orbit coupling. The cell is a periodic bicrystal of 38 atoms, with two equivalent boundaries about 13 Å apart. r²SCAN relaxed its atoms (to 0.01 eV/Å, from a shaken start in place of the program's test for saddles) and its third vector, with the other two held at r²SCAN's bulk lattice. The boundary's energy is the bicrystal's excess over the perfect crystal, on the same k-points in the plane. The work of separation is the energy to part one boundary into two faces in the same repeat, so it has no plastic work and no larger reconstruction. The faces are as the cut leaves them, and may keep part of the boundary. r²SCAN relaxed the faces on a coarser mesh, and their energy is on the bicrystal's. The values in PBEsol and RPBE are single points on r²SCAN's structures, scaled evenly to each method's own bulk volume. The bicrystal's mesh has 144 k-points, a Gaussian smearing of 0.15 eV is extrapolated to none, and the smooth cutoff's middle is 570 eV in r²SCAN, 450 eV in PBEsol and 450 eV in RPBE. The search for lower electronic states was on for these energies.", "search": "Potentials only proposed the structures. 1,418 trials, many with annealing, varied the grains' slide and the boundary's number of atoms, in repeats of up to 3 coincidence cells. Most ran on the learned potential NEP89, and the learned potential PET-MAD ranked the best. The first two searches, which were independent, ended on the same energy. r²SCAN relaxed 5 candidates, and this is the lowest that ended soundly, or the simplest within 0.003 J/m² plus 0.7% of it. The cut is the weakest that the potential found among 22 flat and wavy ones, with the two weakest compared in r²SCAN.", "lab_check": "This sort missed its lab check, of clean boundaries in metals. The median of three of our higher-energy boundaries stood for a polycrystal. The energies were measured hot, and ours are at 0 K. Works of separation are unchecked.", "our_tests": "These are of samples from all our crystals. Of 62 boundaries searched again, about three times as long and from other seeds, 4 fell by 3 to 5% in energy and no other by over 1%. In 30, grains 1.7 times as thick changed the energy by 1.3% on average (at most 6.5%), and the excess volume by 0.03 Å (10% of its mean). Relaxing 13 again, with no symmetry and the program's own tolerances and test for saddles, left 12 within 0.5%, while one grain of the other transformed. On six, VASP's r²SCAN was within 3% of our DFT code's in the work of separation, and in the energy within 4%, or 0.003 J/m² for a twin of 0.02.", "geometry": {"relation": "The upper grain is the lower one turned by 180° about the boundary's normal.", "disorientation_deg": 34.0, "lower_grain's_directions": {"x": "[11-2]", "y": "[-5 13 4]"}, "r²SCAN_lattice_constants_A": [3.845, 3.845, 3.845], "in_series": ["symmetric tilt about [11-2], at 122.9° (the tilt angle, which is 0° on (1-10))"]}, "boundary_energy_J_m2": {"r²SCAN": 1.643, "PBEsol": 1.777, "RPBE": 1.489}, "work_of_separation_J_m2": {"r²SCAN": 4.82, "PBEsol": 5.14, "RPBE": 3.95}, "agreement": "The methods agree on the sign of the boundary's energy, and span 18% of r²SCAN's value. The methods agree on the sign of the work of separation, and span 25% of r²SCAN's value.", "r²SCAN_form": {"about": "A bond joins atoms within 3.28 Å. An atom is disturbed if its nearest shells, of twelve or more atoms, lie, as a root mean square, over a tenth of the shortest bond from their places in either grain. A hole's radius is the distance from its middle to the nearest nucleus. Counts are for one boundary.", "excess_volume_A3_per_A2": 0.37, "repeat_in_coincidence_cells": 1, "repeat's_area_A2": 21.9, "the_boundary's_plane_is": "a glide plane", "disturbed_atoms_per_nm2": 36.6, "net_bonds_missing_per_nm2": 22.9, "bonds_cut_in_separation_per_nm2": 36.6, "shortest_distances_A": {"bicrystal": {"Ir–Ir": 2.55}, "bulk": {"Ir–Ir": 2.72}}, "roomiest_hole's_radius_A": {"bicrystal": 2.08, "bulk": 1.92}}, "r²SCAN_sites": {"about": "The 4 most disturbed of the boundary's unlike sites, and then the bulk's.", "columns": ["element", "height_over_the_boundary_A", "in_each_repeat", "bonds", "shortest_bond_A", "mean_bond_A", "voronoi_volume_A3", "bader_charge_e"], "rows": [["Ir", 0.62, 2, 10, 2.55, 2.67, 14.8, -0.04], ["Ir", 1.06, 2, 11, 2.65, 2.83, 16.8, 0.01], ["Ir", 1.88, 2, 11, 2.55, 2.69, 14.4, -0.02], ["Ir", 2.44, 2, 11, 2.62, 2.72, 15.0, 0.03], ["Ir", "bulk", null, 12, 2.72, 2.72, 14.2, 0.0]]}, "r²SCAN_other_forms": [{"repeat_in_coincidence_cells": 1, "boundary_energy_J_m2": 1.684, "excess_volume_A3_per_A2": 0.38}, {"repeat_in_coincidence_cells": 2, "boundary_energy_J_m2": 1.947, "excess_volume_A3_per_A2": 0.39}], "r²SCAN_structure": {"about": "The relaxed bicrystal, in Cartesian Å. One boundary lies at z = 12.71, and the other at about 0.", "cell": [[4.709, 0.0, 0.0], [-0.785, 4.643, 0.0], [0.0, 0.0, 25.429]], "atoms": ["Ir 1.81 0.29 0.62", "Ir 3.34 3.72 1.06", "Ir 0.95 2.56 1.88", "Ir 3.37 1.36 2.44", "Ir 0.97 0.17 3.12", "Ir 2.55 3.61 3.74", "Ir 0.19 2.43 4.43", "Ir 2.55 1.22 5.07", "Ir 0.19 0.03 5.70", "Ir 1.77 3.48 6.36", "Ir 4.13 2.29 7.02", "Ir 1.77 1.10 7.65", "Ir 3.34 4.54 8.28", "Ir 0.98 3.35 8.98", "Ir 3.35 2.15 9.59", "Ir 0.95 0.96 10.28", "Ir 2.58 4.41 10.83", "Ir 0.19 3.24 11.66", "Ir 2.51 2.03 12.09", "Ir 2.12 4.35 13.34", "Ir 0.58 0.92 13.77", "Ir 2.98 2.09 14.60", "Ir 0.56 3.28 15.15", "Ir 2.96 4.48 15.84", "Ir 1.38 1.03 16.45", "Ir 3.73 2.22 17.15", "Ir 1.38 3.42 17.78", "Ir 3.74 4.61 18.41", "Ir 2.16 1.16 19.07", "Ir -0.20 2.35 19.73", "Ir 2.15 3.55 20.36", "Ir 0.58 0.11 21.00", "Ir 2.94 1.29 21.69", "Ir 0.57 2.49 22.31", "Ir 2.97 3.69 22.99", "Ir 1.34 0.24 23.55", "Ir 3.73 1.40 24.37", "Ir 1.42 2.61 24.81"]}, "run_times": ["search for the boundary's low forms, on the learned potential NEP89 (in LAMMPS) and the learned potential PET-MAD, 2 runs: 325 to 415 s each on 16 vCPUs (AMD EPYC).", "r²SCAN relaxation of the bulk, in our DFT code (1 atoms): 14 s on 16 vCPUs (AMD EPYC).", "r²SCAN relaxation of one form of the boundary, with single points of it and of the perfect crystal, in our DFT code, 5 runs (38 to 74 atoms): 125 to 294 s each on 16 vCPUs (AMD EPYC).", "r²SCAN single points of the bicrystal and the perfect crystal, in our DFT code, 3 runs (38 to 74 atoms): 341 to 1,390 s each on 16 vCPUs (AMD EPYC).", "search for the weakest cut, on the learned potential PET-MAD (38 atoms): 58 s on 16 vCPUs (AMD EPYC).", "r²SCAN relaxation and single point of the cleaved cell, in our DFT code, 2 runs (38 atoms): 698 to 866 s each on 16 vCPUs (AMD EPYC).", "PBEsol relaxation of the bulk, in our DFT code (1 atoms): 16 s on 16 vCPUs (AMD EPYC).", "PBEsol single points of the bicrystal and the perfect crystal, in our DFT code (38 atoms): 127 s on 16 vCPUs (AMD EPYC).", "PBEsol single point of the cleaved cell, in our DFT code (38 atoms): 232 s on 16 vCPUs (AMD EPYC).", "RPBE relaxation of the bulk, in our DFT code (1 atoms): 12 s on 16 vCPUs (AMD EPYC).", "RPBE single points of the bicrystal and the perfect crystal, in our DFT code (38 atoms): 118 s on 16 vCPUs (AMD EPYC).", "RPBE single point of the cleaved cell, in our DFT code (38 atoms): 332 s on 16 vCPUs (AMD EPYC)."]}